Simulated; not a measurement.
{"formula": "YNbO2(SeO3)2", "space_group": "Cmce", "property": "orbital make-up of the electronic states", "method": {"name": "r²SCAN, with Löwdin's projections of the states", "program": "our DFT code", "known_error": "In our tests on 61 crystals, our DFT code and VASP agreed within 0.05 eV on a centre and 1 point on a share nine times in ten, but another choice of orbitals often changes a share by 10 to 60% of itself, and typically moves a centre by 0.1 eV, or by 0.3 for an early metal's d and 0.7 for a metal's p."}, "notes": ["Our DFT code projects the states on free atoms' orbitals, made orthogonal by Löwdin's method, and our own script averages over energy, so counts and shares are approximate.", "A shell's centre is the mean energy of the middle 80% of its filled states, over all its element's atoms, and its marks are the means around their 10% and 90% points. Its count includes its share of the bonds, so a formally empty shell has one too.", "What a shell has below the lowest energy that is counted, as in the 2s bands of N, O and F, is left out, so its count can be short.", "Energies are from the valence-band top, and states are counted down to −12 eV. A shell may have gaps between its marks, so its centre is a mean and needn't be a level. Weight in a distant band can pull a mark far out, and the centre too.", "The shares of the highest filled and the lowest empty state are means over any states that are degenerate with them. Those within 0.3 eV can differ, since a flatter band nearby can outweigh that state.", "The rest of the states lies in shells that aren't named, such as most elements' outer s, or in no orbital, as between the atoms. Most metals' empty p shells aren't projected on, so their neighbours' counts and shares take in part of that weight.", "The d shell of Y is wide enough to take in part of the neighbours' states, so its weight in the filled states can be too high.", "These states are calculated without spin–orbit coupling, which would split Se 4p.", "The remaining notes are on the crystal's structure and ground state.", "The gap in r²SCAN is typically 20 to 30% too narrow, by our tests."], "structure": {"cell": {"a": 7.582, "b": 7.964, "c": 21.573}, "sites": [["Y", "8d", 0.246, 0, 0], ["Nb", "8e", 0.25, -0.0016, 0.25], ["Se", "8f", 0, 0.147, 0.1326], ["Se", "8f", 0, 0.1851, 0.4026], ["O", "8e", 0.25, 0.2729, 0.25], ["O", "8f", 0, 0.0138, 0.5655], ["O", "8f", 0, 0.0241, 0.2713], ["O", "8f", 0, 0.0753, 0.0581], ["O", "16g", 0.1759, 0.0295, 0.1581], ["O", "16g", 0.1753, 0.2469, 0.9459]], "relaxed_in": "r²SCAN", "starting_structure": "a calculated one from the Materials Cloud three-dimensional crystals database, as copied in the data set Massive Atomic Diversity"}, "values": {"filled_shells": {"Y 4d": {"electrons_per_atom": 1.1, "centre_eV": -4.15, "lower_mark_eV": -7.2, "upper_mark_eV": -1.9}, "Nb 4d": {"electrons_per_atom": 2.5, "centre_eV": -3.79, "lower_mark_eV": -6.1, "upper_mark_eV": -2.0}, "Se 4p": {"electrons_per_atom": 2.0, "centre_eV": -5.61, "lower_mark_eV": -7.0, "upper_mark_eV": -2.0}, "O 2p": {"electrons_per_atom": 4.9, "centre_eV": -3.18, "lower_mark_eV": -6.4, "upper_mark_eV": -1.3}}, "shares_within_0.3_eV_of_the_valence_band_top_percent": {"O 2p": 98, "Nb 4d": 1, "the rest": 1}, "shares_within_0.3_eV_of_the_conduction_band_bottom_percent": {"Nb 4d": 80, "O 2p": 13, "Se 4p": 4, "the rest": 3}, "shares_of_the_highest_filled_state_percent": {"O 2p": 98, "Nb 4d": 1, "the rest": 1}, "shares_of_the_lowest_empty_state_percent": {"Nb 4d": 83, "O 2p": 11, "Se 4p": 3, "the rest": 3}}, "ground_state": {"method": "r²SCAN", "program": "our DFT code", "energy_above_hull_meV_per_atom": 0, "magnetic_order": "none"}, "run_times": {"this_property": ["Our DFT code, r²SCAN single point with density of states (48 atoms, 75 k-points, 300-point k-mesh for the density of states): 1.7 min on 16 vCPUs (AMD EPYC)."]}}